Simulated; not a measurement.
{"formula": "Zr2Cu3Al", "space_group": "P6_3/mmc", "property": "Bader charges", "method": {"name": "r²SCAN, with Bader's analysis of the density", "program": "our DFT code", "known_error": "In our tests on over 100 crystals, our DFT code's and VASP's mean charges of an element differed by 0.01 e in the median, and by about 0.3 e at most, in perchlorates, where our DFT code's match a calculation with all the electrons."}, "notes": ["A Bader charge is not an oxidation state: in a salt it's usually smaller, and in an alloy it also counts how the atoms share the space.", "Our own script averages the atoms' charges, and gives any maximum of the density on a bond between two like atoms of a non-metal or metalloid to those atoms.", "Electrons between the atoms, as in an electride, count as an atom's unless the density has a maximum there.", "The remaining notes are on the crystal's structure and ground state.", "r²SCAN can give a metal moments that are too large, or that the real one lacks, and can choose the wrong order."], "structure": {"cell": {"a": 5.169, "c": 8.135}, "sites": [["Zr", "4f", "1/3", "2/3", 0.0594], ["Cu", "6h", 0.8301, 0.6602, 0.25], ["Al", "2a", 0, 0, 0]], "relaxed_in": "r²SCAN", "starting_structure": "a calculated one from the Alexandria database"}, "values": {"mean_charges_e": {"Zr": 1.18, "Cu": -1.0, "Al": 0.63}, "mean_basin_volumes_Å3": {"Zr": 16.0, "Cu": 16.7, "Al": 12.0}}, "ground_state": {"method": "r²SCAN", "program": "our DFT code", "energy_above_hull_meV_per_atom": 27, "magnetic_order": "ferromagnetic"}, "run_times": {"this_property": ["Our DFT code, r²SCAN single point with Bader charges (12 atoms, 600 k-points, spin-polarised): 26 s on 16 vCPUs (AMD EPYC)."]}}